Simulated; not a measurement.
{"formula": "C17H15N2O2", "space_group": "Cc", "property": "electric field gradients and quadrupole couplings", "method": {"name": "r²SCAN+rVV10", "program": "dft", "known_error": "In our tests on 74 crystals, none a known magnet or with a U, 83 quadrupole couplings lay typically 10% from the measured ones, but small ones can be far off, and in four salts with nearly degenerate d orbitals Fe's Mössbauer splittings were mostly 1.6 to 3 times too large."}, "notes": ["The gradients are for atoms at rest. Vzz is the tensor's principal value of largest size. A coupling is the size of eQVzz/h, for the isotope's tabulated quadrupole moment Q (Stone, IAEA, INDC(NDS)-0833, 2021). A site's number counts its element's sites in the structure's order.", "The gradients are those of the magnetic state, whose order, uneven filling of the orbitals or slight distortion can give a site a gradient or an asymmetry that the structure's symmetry forbids. Where it makes a site's atoms differ, the largest is given. An NQR line leaves out the hyperfine field of that order, which would split it.", "Our tests had no ²H, and no ¹⁴N in a molecule. Where water or a CH₃, NH₃ or NH₄ group turns, a measured coupling is an average, and can be far smaller.", "The remaining notes are on the crystal's structure and ground state.", "r²SCAN+rVV10 can choose the wrong magnetic order, or give one to a crystal that really has none."], "caution": "Some of these results are doubtful; see the notes after them.", "values": {"sites": {"C1": {"Vzz_1e21_V_per_m2": -2.39, "asymmetry": 0.69}, "C2": {"Vzz_1e21_V_per_m2": -2.42, "asymmetry": 0.68}, "C3": {"Vzz_1e21_V_per_m2": 1.8, "asymmetry": 0.23}, "C4": {"Vzz_1e21_V_per_m2": 1.66, "asymmetry": 0.19}, "C5": {"Vzz_1e21_V_per_m2": 4.54, "asymmetry": 0.12}, "C6": {"Vzz_1e21_V_per_m2": -3.5, "asymmetry": 0.15}, "C7": {"Vzz_1e21_V_per_m2": 2.07, "asymmetry": 0.31}, "C8": {"Vzz_1e21_V_per_m2": 2.05, "asymmetry": 0.23}, "C9": {"Vzz_1e21_V_per_m2": 3.02, "asymmetry": 0.22}, "C10": {"Vzz_1e21_V_per_m2": 2.94, "asymmetry": 0.22}, "C11": {"Vzz_1e21_V_per_m2": -2.53, "asymmetry": 0.46}, "C12": {"Vzz_1e21_V_per_m2": -2.66, "asymmetry": 0.26}, "C13": {"Vzz_1e21_V_per_m2": 2.88, "asymmetry": 0.25}, "C14": {"Vzz_1e21_V_per_m2": 2.89, "asymmetry": 0.23}, "C15": {"Vzz_1e21_V_per_m2": 2.37, "asymmetry": 0.25}, "C16": {"Vzz_1e21_V_per_m2": 2.37, "asymmetry": 0.26}, "C17": {"Vzz_1e21_V_per_m2": -2.87, "asymmetry": 0.09}, "H1": {"Vzz_1e21_V_per_m2": 2.93, "asymmetry": 0.12, "isotope": "2H", "quadrupole_coupling_size_MHz": 0.202, "highest_NQR_line_MHz": 0.158}, "H2": {"Vzz_1e21_V_per_m2": 3.02, "asymmetry": 0.06, "isotope": "2H", "quadrupole_coupling_size_MHz": 0.209, "highest_NQR_line_MHz": 0.159}, "H3": {"Vzz_1e21_V_per_m2": 3.05, "asymmetry": 0.05, "isotope": "2H", "quadrupole_coupling_size_MHz": 0.211, "highest_NQR_line_MHz": 0.161}, "H4": {"Vzz_1e21_V_per_m2": 2.75, "asymmetry": 0.08, "isotope": "2H", "quadrupole_coupling_size_MHz": 0.19, "highest_NQR_line_MHz": 0.146}, "H5": {"Vzz_1e21_V_per_m2": 2.68, "asymmetry": 0.09, "isotope": "2H", "quadrupole_coupling_size_MHz": 0.185, "highest_NQR_line_MHz": 0.143}, "H6": {"Vzz_1e21_V_per_m2": 2.68, "asymmetry": 0.08, "isotope": "2H", "quadrupole_coupling_size_MHz": 0.185, "highest_NQR_line_MHz": 0.143}, "H7": {"Vzz_1e21_V_per_m2": 2.87, "asymmetry": 0.06, "isotope": "2H", "quadrupole_coupling_size_MHz": 0.198, "highest_NQR_line_MHz": 0.152}, "H8": {"Vzz_1e21_V_per_m2": 2.88, "asymmetry": 0.09, "isotope": "2H", "quadrupole_coupling_size_MHz": 0.199, "highest_NQR_line_MHz": 0.153}, "H9": {"Vzz_1e21_V_per_m2": 2.85, "asymmetry": 0.05, "isotope": "2H", "quadrupole_coupling_size_MHz": 0.197, "highest_NQR_line_MHz": 0.15}, "H10": {"Vzz_1e21_V_per_m2": 2.88, "asymmetry": 0.07, "isotope": "2H", "quadrupole_coupling_size_MHz": 0.199, "highest_NQR_line_MHz": 0.153}, "H11": {"Vzz_1e21_V_per_m2": 2.88, "asymmetry": 0.07, "isotope": "2H", "quadrupole_coupling_size_MHz": 0.199, "highest_NQR_line_MHz": 0.153}, "H12": {"Vzz_1e21_V_per_m2": 2.86, "asymmetry": 0.05, "isotope": "2H", "quadrupole_coupling_size_MHz": 0.197, "highest_NQR_line_MHz": 0.15}, "H13": {"Vzz_1e21_V_per_m2": 2.88, "asymmetry": 0.08, "isotope": "2H", "quadrupole_coupling_size_MHz": 0.199, "highest_NQR_line_MHz": 0.153}, "H14": {"Vzz_1e21_V_per_m2": 2.87, "asymmetry": 0.09, "isotope": "2H", "quadrupole_coupling_size_MHz": 0.198, "highest_NQR_line_MHz": 0.153}, "H15": {"Vzz_1e21_V_per_m2": 3.03, "asymmetry": 0.11, "isotope": "2H", "quadrupole_coupling_size_MHz": 0.21, "highest_NQR_line_MHz": 0.163}, "O1": {"Vzz_1e21_V_per_m2": 17.2, "asymmetry": 0.69, "isotope": "17O", "quadrupole_coupling_size_MHz": 10.6, "highest_NQR_line_MHz": 2.96}, "O2": {"Vzz_1e21_V_per_m2": 22.3, "asymmetry": 0.93, "isotope": "17O", "quadrupole_coupling_size_MHz": 13.8, "highest_NQR_line_MHz": 3.69}, "N1": {"Vzz_1e21_V_per_m2": -6.36, "asymmetry": 0.64, "Vzz_axis": "along b", "isotope": "14N", "quadrupole_coupling_size_MHz": 3.14, "highest_NQR_line_MHz": 2.86}, "N2": {"Vzz_1e21_V_per_m2": -5.25, "asymmetry": 0.24, "Vzz_axis": "at 89° to its shortest bond (to C)", "isotope": "14N", "quadrupole_coupling_size_MHz": 2.6, "highest_NQR_line_MHz": 2.1}}}, "structure": {"cell": {"a": 29.667, "b": 7.016, "c": 6.094, "beta": 90.49}, "sites": [["C", "4a", 0, 0.1505, 0], ["C", "4a", 0.0294, 0.3355, 0.2648], ["C", "4a", 0.0447, 0.176, 0.9528], ["C", "4a", 0.0633, 0.294, 0.12], ["C", "4a", 0.1403, 0.1706, 0.5625], ["C", "4a", 0.1941, 0.2541, 0.8371], ["C", "4a", 0.2027, 0.3405, 0.0402], ["C", "4a", 0.2292, 0.1669, 0.7234], ["C", "4a", 0.2456, 0.3384, 0.1301], ["C", "4a", 0.2724, 0.1678, 0.8121], ["C", "4a", 0.2809, 0.2532, 0.0152], ["C", "4a", 0.3646, 0.2424, 1.0023], ["C", "4a", 0.3685, 0.3158, 0.7901], ["C", "4a", 0.403, 0.1737, 0.111], ["C", "4a", 0.4099, 0.318, 0.688], ["C", "4a", 0.4445, 0.1774, 1.009], ["C", "4a", 0.4483, 0.2485, 0.7954], ["H", "4a", 0.0299, 0.4229, 0.41], ["H", "4a", 0.0616, 0.115, 0.8136], ["H", "4a", 0.0974, 0.3462, 0.1305], ["H", "4a", 0.1051, 0.2016, 0.5274], ["H", "4a", 0.1451, 0.0165, 0.5777], ["H", "4a", 0.1613, 0.2244, 0.4292], ["H", "4a", 0.1753, 0.4113, 0.1237], ["H", "4a", 0.2236, 0.0981, 0.5666], ["H", "4a", 0.2525, 0.4024, 0.2884], ["H", "4a", 0.2992, 0.0985, 0.7234], ["H", "4a", 0.3396, 0.3734, 0.7037], ["H", "4a", 0.3998, 0.1188, 0.276], ["H", "4a", 0.4115, 0.3744, 0.5231], ["H", "4a", 0.4739, 0.127, 0.0978], ["H", "4a", 0.4744, 0.4297, 0.4149], ["O", "4a", 0.1509, 0.2645, 0.7639], ["O", "4a", 0.3254, 0.2475, 0.3288], ["N", "4a", 0.3238, 0.2468, 0.118], ["N", "4a", 0.4905, 0.2526, 0.6913]], "relaxed_in": "r²SCAN+rVV10", "starting_structure": "a measured one from the Crystallography Open Database"}, "ground_state": {"method": "r²SCAN+rVV10", "program": "dft", "energy_above_hull_meV_per_atom": 271, "magnetic_order": "ferromagnetic", "kind_of_order_is_decided_in_this_method": false}, "notes_on_the_results": {"notes": ["By Löwdin's projections, N1's p orbital along the axis of Vzz holds 1.40 electrons, and the two across it 1.10 each on average; N2's p orbital along the axis of Vzz holds 1.48 electrons, and the two across it 1.19 each on average. These counts move charge from anions to cations, so they compare only between sites with like neighbours, and to about 0.03 electron. In our tests such counts followed large changes of a gradient, but not always those of about 10%.", "Where the asymmetry is near 1, Vzz's sign and axis say little.", "The remaining notes are on the crystal's structure and ground state.", "Its volume ends 7% smaller than in the measured structure from which it began. The calculation leaves out thermal and zero-point expansion.", "The magnetic order is undecided, since the lowest states are too close to rank with confidence.", "The gap depends on the order: in r²SCAN+rVV10 and on the same k-points, another state, with opposed spins and no net moment, has a gap that is 0.07 eV wider.", "Where a spin is spread over several atoms, as here, the gap in r²SCAN+rVV10 was typically about half of HSE06's in our tests."]}, "run_times": {"this_property": ["r²SCAN+rVV10 single point with electric field gradients (72 atoms, 60 k-points, spin-polarised): 2.4 min on 16 vCPUs (Intel Xeon).", "r²SCAN+rVV10 single point (72 atoms, 60 k-points, spin-polarised): 3.7 min on 16 vCPUs (Intel Xeon).", "Together these used 98 vCPU-minutes."]}}